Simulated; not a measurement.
{"material": "amorphous SiO₂/largely crystalline HfO₂ with an oxide layer of 75% Sn and 25% Y", "family": "dipole layers between amorphous silica and largely crystalline hafnia", "design": {"dopant": "Sn", "codopant": "Y", "share": 25}, "added_cations_1e14_per_cm2": {"Sn": 5.44, "Y": 1.81}, "method": "Learned potentials made this structure. NEP89 quenched the two films, and PET-MAD relaxed them, and then, with every mass set to 25 u, melted the middle of the stack at 5000 K, held it at 3200 K for 4.5 ps, cooled it to 1400 K in 9 ps and then to 100 K, and relaxed it. r²SCAN at 500 eV (PAW, Γ point, dipole correction) then relaxed it for up to 12 steps, towards 0.12 eV/Å. Atoms tagged 0 stayed where the potentials put them, and those tagged 2 moved as one body. The undoped stacks' and crystalline oxides' values were calculated beforehand in the DFT code, with the same PAW files. A threshold shift is the vacuum step of a blank, which is the same stack with a layer of HfO₂, less this stack's.", "check_against_measurements": "This method missed its check: for six elements, differences between mean shifts were 0.32 V off, where 0.25 was allowed and predicting no change gives 0.44. That supports a large change's direction, and not its size. The other quantities are unchecked. No measured shift was compared for Sn. Measured with Y alone, in other stacks: −0.14 V for 0.1 nm of its oxide, and −0.22 V for 0.7 nm (Zheng et al., IEEE Transactions on Electron Devices, 2022).", "limits": "There is no silicon channel, gate metal or fixed charge, and the layer was put at the interface by hand. The potentials have no explicit long-range electrostatics. PET-MAD's energies favour large dipoles more than r²SCAN's do, so it probably exaggerates differences between layers. The slab's free faces can set its gap. The melt's height is fixed by an assumed volume for each oxide, which the added thickness mostly repeats.", "note": "This is one small glass. Its step scatters from glass to glass by 0.6 to 1.2 V, depending on the layer, so only the mean of many is a prediction. A state's shares are as the DFT code divides it among the atoms, and another division would give other shares.", "zero_of_the_shifts": "The blank only adds HfO₂ to HfO₂, which should shift nothing, yet its vacuum step lies 0.26 ± 0.05 V from that of the stack with no layer, for an unknown cause. So the zero of these shifts is unsure by about that much, and those from the blank were mostly more negative than the measured ones. This layer's mean shift is negative from the blank and positive from the stack with no layer, so the calculation doesn't show which way it moves a threshold.", "threshold_shift_of_all_cells_V": {"mean": -0.056, "standard_error": 0.067, "cells": 123, "mean_from_the_stack_with_no_layer": 0.187}, "r2SCAN": {"vacuum_step_hafnia_less_silica_eV": -2.105, "slab_gap_eV": 3.29, "highest_filled_state_shares": {"Si": 0.03, "O": 0.96, "Hf": 0.0, "Sn": 0.0, "Y": 0.0}, "lowest_empty_state_shares": {"Si": 0.03, "O": 0.58, "Hf": 0.05, "Sn": 0.32, "Y": 0.02}, "threshold_shift_V": 0.321, "largest_force_left_eV_per_angstrom": 0.063, "dopants": {"Sn": {"effective_coordination_number": 5.06, "oxygen_bond_angstrom": 2.031, "share_of_its_oxygens_on_Si": 0.31, "share_of_its_oxygens_on_Hf": 0.69}, "Y": {"effective_coordination_number": 4.82, "oxygen_bond_angstrom": 2.27, "share_of_its_oxygens_on_Si": 0.64, "share_of_its_oxygens_on_Hf": 0.55}}, "Si_O_Si_bridges": 38, "oxygens_on_one_Si": 20, "O_O_bonds": 0}, "structure_from_the_learned_potentials": {"cell_angstrom": [10.5, 10.5, 30.0], "elements": "Si Si Si O O Si O Si O O O O O Si O Si O Si O O O Si O O Si O O O O O Si Si Si O Si Si O Si O O O O Si O Si O O O O O Si Si O O O Si Si O O O Si O O Si O O O O O O O O O O Hf O Hf Hf Hf O O Hf O O O O O O Hf Hf O Hf Hf O O Hf Hf O O Hf Hf Hf O O O Hf O Hf O Hf Hf O O O O O Hf O O Hf O O O O O O O O O O Hf O O O O O Hf O O Hf O O O Hf Sn O Y O O O O Sn Sn Sn Sn O O O Y O O O O Sn O O O", "tags": "01111111100001010101110111110010001100111110011111000000000100001001011121112222112112211221212212122121211122121112112211112121121122212122222111111111111111111111111", "positions_angstrom": [[6.223, 4.49, 6.86], [6.59, 4.646, 9.833], [8.343, 2.6, 10.777], [8.724, 1.992, 12.216], [8.243, 2.455, 15.81], [1.276, 5.701, 11.122], [1.021, 4.937, 9.701], [6.54, 8.766, 15.654], [10.144, 8.982, 11.5], [4.187, 0.811, 6.209], [7.568, 8.087, 6.311], [6.368, 3.982, 8.387], [7.666, 4.291, 6.112], [5.433, 8.095, 12.746], [9.73, 7.758, 7.792], [4.855, 0.543, 12.226], [4.166, 2.169, 8.403], [9.961, 1.849, 13.248], [9.373, 4.705, 8.046], [4.489, 4.532, 18.136], [4.706, 9.446, 12.304], [2.007, 0.26, 12.793], [4.89, 8.663, 6.664], [1.87, 9.972, 14.198], [8.666, 3.977, 16.079], [5.364, 5.719, 10.154], [7.708, 5.877, 9.915], [7.109, 10.294, 11.203], [3.679, 10.112, 8.502], [10.27, 10.38, 7.519], [7.444, 0.103, 9.655], [9.988, 9.17, 8.533], [6.169, 7.696, 7.12], [6.127, 0.39, 8.684], [6.484, 6.955, 10.089], [5.052, 4.84, 19.612], [9.416, 6.224, 5.762], [9.2, 7.764, 6.257], [9.612, 3.47, 10.366], [5.24, 3.439, 20.35], [6.444, 8.584, 13.998], [2.748, 8.687, 16.916], [1.076, 8.766, 10.78], [8.571, 9.499, 9.21], [10.389, 3.931, 9.058], [6.509, 7.697, 11.549], [8.232, 1.523, 9.602], [6.98, 3.486, 10.886], [1.658, 7.264, 10.907], [0.833, 1.351, 12.546], [9.216, 4.729, 6.416], [3.746, 9.859, 6.882], [6.428, 7.874, 8.743], [5.076, 3.48, 6.254], [2.205, 9.547, 6.342], [0.645, 10.102, 6.186], [0.906, 2.618, 6.517], [0.977, 9.071, 9.153], [0.717, 1.18, 5.714], [4.403, 6.981, 13.129], [3.995, 2.358, 6.783], [5.842, 6.102, 6.821], [2.51, 2.918, 6.391], [4.596, 0.791, 9.165], [4.608, 1.069, 10.728], [0.59, 2.769, 8.137], [10.373, 3.712, 5.84], [2.108, 9.811, 11.493], [10.183, 8.895, 5.491], [8.426, 5.042, 14.849], [5.807, 1.304, 13.281], [5.262, 9.408, 16.336], [9.736, 4.524, 22.687], [7.84, 0.524, 20.866], [4.566, 2.416, 14.459], [1.338, 5.571, 14.74], [0.986, 0.389, 22.98], [6.235, 8.298, 24.077], [2.731, 3.051, 24.079], [6.235, 9.772, 22.688], [2.567, 2.852, 19.532], [9.476, 1.465, 20.112], [6.235, 1.799, 22.494], [0.802, 0.653, 20.785], [5.585, 8.422, 19.11], [4.483, 1.755, 24.452], [0.985, 1.76, 24.452], [4.489, 0.618, 20.951], [6.156, 1.657, 20.338], [9.735, 3.053, 24.079], [2.736, 9.774, 22.693], [1.25, 4.441, 19.081], [6.232, 3.05, 24.079], [10.483, 9.594, 16.369], [0.985, 7.008, 24.453], [9.738, 8.302, 24.081], [6.599, 7.371, 20.343], [2.736, 1.802, 22.494], [3.167, 9.225, 19.765], [4.485, 0.388, 22.979], [4.483, 5.636, 22.972], [1.883, 10.425, 16.11], [6.238, 7.048, 22.49], [10.183, 3.348, 19.62], [7.981, 1.755, 24.45], [2.12, 6.805, 16.654], [1.182, 5.666, 20.824], [2.644, 0.923, 20.186], [7.986, 7.005, 24.446], [0.984, 5.641, 22.976], [8.375, 4.568, 19.181], [0.981, 4.202, 24.506], [7.774, 2.781, 19.754], [6.456, 5.641, 19.231], [2.716, 0.63, 18.11], [4.484, 4.196, 24.5], [9.242, 0.805, 16.308], [2.174, 3.841, 17.202], [9.741, 1.804, 22.495], [2.736, 8.3, 24.079], [10.161, 4.086, 16.674], [3.722, 6.086, 15.662], [0.848, 8.302, 20.398], [9.318, 0.858, 18.279], [7.983, 4.197, 24.501], [4.379, 5.967, 20.638], [9.738, 9.774, 22.692], [8.198, 5.765, 20.889], [0.151, 6.901, 16.607], [6.234, 4.522, 22.687], [2.556, 7.391, 20.348], [7.68, 4.554, 17.257], [4.486, 7.003, 24.446], [2.734, 7.051, 22.492], [9.746, 7.054, 22.493], [7.906, 9.686, 15.867], [7.984, 5.636, 22.975], [3.387, 1.387, 15.863], [2.732, 4.524, 22.69], [7.985, 0.386, 22.979], [4.487, 9.445, 24.504], [7.984, 9.446, 24.505], [0.987, 9.45, 24.509], [3.803, 2.506, 17.61], [9.225, 8.034, 16.012], [2.468, 5.034, 11.983], [5.706, 5.154, 16.171], [5.136, 4.354, 14.069], [3.422, 1.092, 12.933], [2.305, 6.324, 18.579], [10.307, 3.298, 13.95], [9.85, 7.087, 20.421], [4.364, 9.652, 18.143], [3.386, 5.355, 13.696], [1.179, 3.462, 15.492], [5.26, 2.995, 16.267], [2.773, 3.431, 14.298], [9.971, 5.783, 18.887], [8.51, 9.491, 12.69], [9.328, 7.634, 14.057], [0.649, 1.566, 16.035], [10.352, 5.674, 11.953], [8.287, 8.213, 19.966], [10.006, 5.719, 13.833], [7.171, 7.356, 16.247], [5.203, 1.097, 18.533], [9.41, 0.576, 14.111]]}, "structure_after_r2SCAN": {"cell_angstrom": [10.5, 10.5, 30.0], "elements": "Si Si Si O O Si O Si O O O O O Si O Si O Si O O O Si O O Si O O O O O Si Si Si O Si Si O Si O O O O Si O Si O O O O O Si Si O O O Si Si O O O Si O O Si O O O O O O O O O O Hf O Hf Hf Hf O O Hf O O O O O O Hf Hf O Hf Hf O O Hf Hf O O Hf Hf Hf O O O Hf O Hf O Hf Hf O O O O O Hf O O Hf O O O O O O O O O O Hf O O O O O Hf O O Hf O O O Hf Sn O Y O O O O Sn Sn Sn Sn O O O Y O O O O Sn O O O", "tags": "01111111100001010101110111110010001100111110011111000000000100001001011121112222112112211221212212122121211122121112112211112121121122212122222111111111111111111111111", "positions_angstrom": [[6.223, 4.49, 6.86], [6.572, 4.641, 9.827], [8.316, 2.594, 10.743], [8.641, 1.956, 12.171], [8.148, 2.253, 15.714], [1.268, 5.641, 11.124], [1.035, 4.904, 9.695], [6.361, 8.51, 15.644], [10.134, 8.838, 11.471], [4.187, 0.811, 6.209], [7.568, 8.087, 6.311], [6.368, 3.982, 8.387], [7.666, 4.291, 6.112], [5.346, 7.954, 12.726], [9.73, 7.758, 7.792], [4.784, 0.406, 12.211], [4.166, 2.169, 8.403], [9.83, 1.662, 13.199], [9.373, 4.705, 8.046], [4.16, 4.198, 18.074], [4.635, 9.306, 12.255], [1.929, 0.117, 12.762], [4.89, 8.663, 6.664], [1.776, 9.759, 14.12], [8.577, 3.764, 16.036], [5.342, 5.712, 10.129], [7.696, 5.868, 9.926], [7.077, 10.233, 11.173], [3.679, 10.112, 8.502], [10.27, 10.38, 7.519], [7.436, 0.092, 9.644], [9.988, 9.17, 8.533], [6.169, 7.696, 7.12], [6.127, 0.39, 8.684], [6.465, 6.938, 10.068], [4.754, 4.383, 19.544], [9.416, 6.224, 5.762], [9.2, 7.764, 6.257], [9.594, 3.462, 10.355], [4.916, 2.923, 20.164], [6.32, 8.413, 13.992], [2.51, 8.369, 16.826], [1.068, 8.676, 10.747], [8.571, 9.499, 9.21], [10.389, 3.931, 9.058], [6.49, 7.631, 11.559], [8.211, 1.515, 9.58], [6.955, 3.483, 10.878], [1.676, 7.188, 10.885], [0.736, 1.188, 12.552], [9.216, 4.729, 6.416], [3.746, 9.859, 6.882], [6.428, 7.874, 8.743], [5.076, 3.48, 6.254], [2.205, 9.547, 6.342], [0.645, 10.102, 6.186], [0.906, 2.618, 6.517], [0.977, 9.071, 9.153], [0.717, 1.18, 5.714], [4.349, 6.802, 13.093], [3.995, 2.358, 6.783], [5.842, 6.102, 6.821], [2.51, 2.918, 6.391], [4.596, 0.791, 9.165], [4.577, 1.013, 10.739], [0.59, 2.769, 8.137], [10.373, 3.712, 5.84], [2.091, 9.727, 11.441], [10.183, 8.895, 5.491], [8.379, 4.859, 14.838], [5.722, 1.121, 13.308], [5.042, 9.06, 16.32], [9.425, 3.986, 22.589], [7.559, 0.014, 20.757], [4.456, 2.199, 14.476], [1.197, 5.378, 14.749], [0.676, -0.149, 22.882], [5.925, 7.759, 23.979], [2.421, 2.513, 23.981], [5.925, 9.233, 22.59], [2.24, 2.434, 19.464], [9.19, 1.021, 20.034], [5.924, 1.261, 22.396], [0.502, 0.177, 20.69], [5.206, 7.878, 19.046], [4.173, 1.216, 24.354], [0.675, 1.221, 24.354], [4.189, 0.14, 20.852], [5.886, 1.149, 20.246], [9.424, 2.515, 23.982], [2.426, 9.236, 22.596], [0.939, 4.009, 18.926], [5.922, 2.512, 23.981], [10.309, 9.343, 16.229], [0.675, 6.469, 24.355], [9.428, 7.764, 23.983], [6.284, 6.874, 20.271], [2.425, 1.263, 22.396], [2.822, 8.791, 19.668], [4.174, -0.151, 22.881], [4.172, 5.098, 22.875], [1.7, 10.151, 16.038], [5.928, 6.51, 22.392], [9.885, 2.91, 19.524], [7.67, 1.216, 24.352], [1.887, 6.498, 16.596], [0.896, 5.18, 20.722], [2.338, 0.508, 20.114], [7.676, 6.466, 24.348], [0.674, 5.102, 22.878], [8.112, 4.102, 19.144], [0.671, 3.663, 24.408], [7.489, 2.331, 19.773], [6.164, 5.161, 19.139], [2.505, 0.261, 18.032], [4.173, 3.657, 24.402], [9.05, 0.555, 16.194], [2.008, 3.452, 17.138], [9.431, 1.265, 22.398], [2.425, 7.762, 23.981], [10.067, 3.817, 16.677], [3.576, 5.866, 15.66], [0.549, 7.843, 20.405], [9.074, 0.504, 18.175], [7.673, 3.659, 24.404], [4.097, 5.472, 20.598], [9.427, 9.236, 22.594], [7.876, 5.285, 20.815], [-0.084, 6.665, 16.641], [5.924, 3.983, 22.589], [2.254, 6.942, 20.271], [7.53, 4.247, 17.198], [4.176, 6.464, 24.348], [2.423, 6.513, 22.394], [9.435, 6.515, 22.395], [7.706, 9.45, 15.882], [7.673, 5.098, 22.877], [3.192, 1.152, 15.805], [2.421, 3.985, 22.593], [7.674, -0.152, 22.881], [4.177, 8.906, 24.406], [7.673, 8.908, 24.407], [0.677, 8.911, 24.411], [3.613, 2.138, 17.588], [9.025, 7.785, 15.97], [2.417, 4.931, 12.007], [5.506, 4.864, 16.279], [5.054, 4.144, 14.145], [3.341, 0.947, 12.922], [2.02, 5.934, 18.5], [10.198, 3.108, 13.914], [9.547, 6.642, 20.344], [4.088, 9.226, 18.1], [3.342, 5.18, 13.713], [1.065, 3.178, 15.415], [5.124, 2.676, 16.314], [2.684, 3.261, 14.268], [9.669, 5.364, 18.826], [8.42, 9.228, 12.578], [9.203, 7.43, 14.014], [0.473, 1.296, 15.947], [10.33, 5.621, 11.93], [7.962, 7.731, 19.895], [9.914, 5.532, 13.788], [7.007, 7.099, 16.213], [5.01, 0.604, 18.439], [9.234, 0.365, 14.0]]}, "run_times": ["melt and quench of 2 cells with the learned potential PET-MAD, 64 runs (167 atoms): 2,192 to 5,399 s each on 4 vCPUs (AMD EPYC, Intel Xeon).", "r²SCAN relaxation, 127 runs (167 atoms): 117 to 1,279 s each on 16 vCPUs (AMD EPYC, Intel Xeon).", "HSE06 single point, 4 runs (167 atoms): 496 to 995 s each on 16 vCPUs (AMD EPYC, Intel Xeon)."]}